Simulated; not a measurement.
{"formula": "GeAsTe3", "space_group": "P-31m", "property": "refractive index and optical absorption", "method": {"name": "r²SCAN+rVV10 by independent particles, moved to HSE06's gap, without excitons, local fields, phonons or spin–orbit coupling", "program": "dft", "known_error": "In our tests on 54 crystals with direct gaps over 1.2 eV, it missed the refractive index measured below the gap by 3% on average, while Abbe numbers were about a quarter too high, and absorption near the edge was often only half the measured."}, "notes": ["Local fields would lower the index and the absorption most for light polarised perpendicular to its layers. In our tests on four layered semiconductors, that index less the one within the layers was 0.2 to 0.6 too high, so a large birefringence may be half the real one, and a small one many times too small or of the wrong sign. If p, d or f levels of Te form a band edge, spin–orbit coupling mixes them, which can brighten a weak or forbidden transition, though not one that parity forbids, and can shrink the spread between polarisations."], "caution": "Some of these results are doubtful; see the notes after them.", "values": {"refractive_index_at_long_wavelengths": 4.51, "electronic_permittivity": 20.3, "refractive_index_at_589_nm": 5.01, "refractive_index_at_589_nm_by_polarisation": {"across c": 5.14, "along c": 4.86}, "birefringence_at_long_wavelengths": 0.588, "birefringence_at_589_nm": 0.287, "abbe_number": null, "onset_of_direct_absorption_at_1_per_μm_eV": 1.07, "onset_above_band_gap_eV": 0.41, "onset_of_direct_absorption_at_10_per_μm_eV": 1.41, "direct_absorption_at_589_nm_per_μm": 49, "efficiency_of_an_ideal_solar_cell_0.5_μm_thick_by_direct_absorption_percent": 16.8}, "structure": {"cell": {"a": 7.033, "c": 7.112}, "sites": [["Ge", "2e", 0, 0, 0.1668], ["As", "2c", "1/3", "2/3", 0], ["Te", "6k", 0.355, 0, 0.2624]], "relaxed_in": "r²SCAN+rVV10", "starting_structure": "a guess, made by putting other elements into another crystal's structure, and relaxing or resizing it with learned potentials"}, "ground_state": {"method": "r²SCAN+rVV10", "program": "dft", "energy_above_hull_meV_per_atom": 15, "magnetic_order": "none"}, "notes_on_the_results": {"notes": ["Every transition is moved up by 0.24 eV, which makes the least direct gap 0.80 eV, as in HSE06. The band gap in HSE06 is 0.66 eV, and without phonons nothing is absorbed between the two.", "The transition across r²SCAN+rVV10's least direct gap, at A, is weak: its Kane energy 2|p|²/m is 0.97 eV, as a mean over polarisations (0.00 across c and 2.9 along c). The first transition at that point whose mean Kane energy is 1 eV or more lies 0.54 eV higher.", "Some polarisation reaches 1 per μm at 0.91 eV, and at 1.08 eV all of them do, a spread of 0.18 eV. By axis, it is first reached at 1.08 eV across c and 0.91 eV along c.", "Up to 8 eV, the mean ε₂, smoothed, has peaks of 29 at 2.3 eV and 5.1 at 6.9 eV.", "Light of 589 nm lies above the direct gap, so the index there is the real part of a complex one, which we haven't tested and which can change fast with the wavelength. The mean index doesn't rise from 656 nm to 486, where it is 5.20 and 4.47, so it has no Abbe number.", "Sunlight (AM1.5G) offers 61.1 mA/cm² above the band gap of 0.66 eV, of which a film 500 nm thick on a mirror, with no reflection at its front, absorbs 47.8 by direct transitions. With only the radiative loss of a perfect absorber with that gap, a film's efficiency would be 16.8%.", "Spin–orbit coupling, which is left out, narrows the least direct gap by 0.22 eV, and may move the onsets by as much. A solar cell's efficiency could be far from this one.", "The onsets share the error of HSE06's gap. In our tests on 27 semiconductors to which it gave under 1 eV, HSE06 missed the measured gap by 0.2 eV on average.", "The remaining notes are on the crystal's structure and ground state.", "In r²SCAN+rVV10, a gap as narrow as this crystal's is often half the real one, or less."]}, "run_times": {"this_property": ["HSE06 single point with band energies (10 atoms, 4×4×4 k-mesh, bands at 4 k-points): 39 s on 16 vCPUs (AMD EPYC).", "r²SCAN+rVV10 single point with independent-particle optics, 2 runs (10 atoms, 5×5×5 k-mesh): 21 s (1 k-point for the optics, 17 empty bands) and 11 min (54 empty bands) on 4 vCPUs (AMD EPYC).", "Together these used 56 vCPU-minutes."]}}